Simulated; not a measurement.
{"formula": "GeS", "space_group": "Pnma", "property": "the gap and the moments in a hybrid functional", "method": {"name": "a hybrid functional, starting from the crystal as relaxed in r²SCAN+rVV10", "program": "dft", "settings": {"hybrid": "B3LYP"}, "run_in": "B3LYP", "as_run": ["The DFT code calculated the crystal as relaxed in r²SCAN+rVV10, with no atom moved, in B3LYP, which has 20% exact exchange at every range, with parameters fitted to molecules."], "in_general": "Bands and any moments are made self-consistent in the hybrid from the ground state's magnetic order, with atoms held and without spin–orbit coupling. The less a crystal screens, the more exact exchange it needs. In our tests against 125 nonmagnetic solids' measured gaps, HSE06 was mostly nearer where PBE0 gave under 5 eV, which averaged 0.5 too wide. PBE0 was nearer above. Beyond 6.5 eV both fell short. The DFT code gives the levels and the moments, and our own scripts find the band edges among them."}, "notes": ["The DFT code calculated the crystal as relaxed in r²SCAN+rVV10, with no atom moved, in B3LYP, which has 20% exact exchange at every range, with parameters fitted to molecules."], "structure": {"cell": {"a": 10.574, "b": 3.604, "c": 4.424}, "sites": [["Ge", "4c", 0.1244, 0.25, 0.1302], ["S", "4c", 0.3476, 0.25, 0.9902]], "relaxed_in": "r²SCAN+rVV10", "starting_structure": "a measured one from the Crystallography Open Database"}, "values": {"band_gap_by_B3LYP_in_eV": 2.24}, "notes_on_the_results": {"notes": ["Band gap (B3LYP): 2.24 eV, direct, at Γ. r²SCAN+rVV10's own gap is 1.29 eV, and direct."]}, "run_times": {"this_calculation": ["B3LYP single point with band energies (8 atoms, 96 k-points, bands at 5 k-points): 65 s on 16 vCPUs (Intel Xeon)."]}}